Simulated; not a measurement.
{"fragment": "Si3H8", "formula": "Si3H8", "face": "CoSi₂(111)", "about": "Part of a network of reactions for the thermal atomic layer deposition of CoSi2 on itself. The slab was cut from the crystal at rev-vdW-DF2's lattice (a = 5.349 Å), and is 10.7 Å thick, with its lowest 50% of atoms held and Si outermost. In rev-vdW-DF2 it had the lowest surface energy of 18 endings of 9 low-index faces that aren't polar, each in its smallest cell, at chemical potentials midway between those of the film's equilibria with its two neighbouring solids. In rev-vdW-DF2's tests of this slab with Cl, CO and an adatom, a finer k-mesh than the energies' moved an energy of adsorption by up to 0.02 eV (1.6%), a wider cell (where the site was the same) by 0.01 eV (1.2%), and more held layers by 0.09 eV (7.5%), where the percentages are of those energies' mean size.", "method": "Plane-wave PAW DFT. rev-vdW-DF2 made the structures and vibrations, from starts that learned potentials proposed, and r²SCAN+rVV10, optB88-vdW and RPBE are single points on those structures. optB88-vdW is close kin to rev-vdW-DF2, so their agreement shows little, and RPBE has no dispersion, so it binds large fragments too weakly. A star marks what is adsorbed. Each fragment is alone in its cell on a clean face, where a film that grows is crowded and rough. Energies are electronic, with no zero-point energy unless they say so. The slab is Co36Si72, with its lowest 54 atoms held, in a cell of 1.12 nm² by 30 Å, with a dipole correction. Its k-mesh is 2×2 shifted for structures and 3×3 shifted for energies, which are extrapolated from a Gaussian smearing of 0.2 eV. Each energy had a search for lower electronic states. rev-vdW-DF2's also tested for a magnet, and the other methods have spin only where it found one. Free molecules and solids were relaxed in rev-vdW-DF2 too, in cells and meshes of their own, and each method has one cutoff for them and the slab. Atoms count as bonded within 1.22 times the sum of their covalent radii plus 0.1 Å, and hollows of different stacking aren't told apart. Wavenumbers are with the slab held still, so by the reduced mass the stretch of a bond to one of its atoms is too low, by up to about half where that atom is much the lighter.", "search": "The learned potential PET-MAD relaxed 112 starts, which were made by bringing the free molecule down onto the face, so a form that lies behind a barrier isn't among them. It then tried 64 changes to the lowest. Another learned potential relaxed 144 more starts. DFT relaxed 5 of the proposed structures.", "known_errors": ["Against 9 binding energies of H, O and small molecules on Ru, Rh and Ir, derived from measurements, the mean absolute error was 0.33 eV (29% of the mean size) in rev-vdW-DF2, 0.49 (43%) in r²SCAN+rVV10, 0.33 (29%) in optB88-vdW and 0.29 (25%) in RPBE. In rev-vdW-DF2, all of them were too strong. RPBE's error is mostly that of NH₃ and two alkanes, which it binds too weakly or not at all. In rev-vdW-DF2, 7 differences between them of over 0.2 eV (0.61 on average) were 25% off, and 100% had the right sign. So rev-vdW-DF2 missed our pass mark (0.2 eV and 25%, with differences under 50% off and 85% right in sign). Trends between faces are barely tested. No measured case had a halogen, a precursor or a large ligand, or was on Mo or a compound.", "A random 75 early fragments were searched again, about three times as hard and from another seed. In rev-vdW-DF2 that found a state over 0.1 eV lower (3% of a mean formation energy) in 6 of them, by at most 0.8 eV. The larger ones among them had had about 50 to 65 starts on PET-MAD, where later ones have 112."], "adsorption_energy_eV": {"reaction": "Si3H8(g) → Si3H8*", "rev-vdW-DF2": -0.52, "r²SCAN+rVV10": -0.5, "optB88-vdW": -0.63, "RPBE": 0.28, "range": "0.91 eV, 189% of their mean size (0.13 eV without RPBE)", "signs": "differ, but only by RPBE's"}, "formation_energy_eV": {"reaction": "3 SiH4(g) → Si3H8* + 2 H2(g)", "rev-vdW-DF2": -0.36, "r²SCAN+rVV10": -0.31, "optB88-vdW": -0.43, "RPBE": 0.49, "range": "0.92 eV, 231% of their mean size (0.12 eV without RPBE)", "signs": "differ, but only by RPBE's"}, "desorption": {"about": "Whole, by detailed balance with an ideal gas, assuming that every collision sticks with no barrier, on 15 sites a nm². It may react sooner. The adsorbate's atoms vibrate harmonically on a rigid slab, with imaginary modes and those under 50 cm⁻¹ raised to that, which understates the entropy of what is loosely bound.", "°C": [200, 300, 400], "rev-vdW-DF2_zero_point_change_on_adsorbing_eV": 0.02, "free_energy_of_adsorption_at_10_Pa_eV": {"rev-vdW-DF2": [0.72, 0.96, 1.2], "r²SCAN+rVV10": [0.74, 0.99, 1.23], "optB88-vdW": [0.61, 0.86, 1.1]}, "log10_rate_constant_per_s": {"rev-vdW-DF2": [11.6, 12.3, 12.9], "r²SCAN+rVV10": [11.8, 12.6, 13.0], "optB88-vdW": [10.4, 11.4, 12.1], "range": [1.4, 1.2, 0.9]}, "unbound_at_this_structure_or_too_weakly_bound_for_a_rate_in": ["RPBE"]}, "in_rev-vdW-DF2": {"bonded": "no bond to the slab", "bonds_to_the_slab_Å": "none, and the nearest contact is 3.12 Å", "own_bonds_Å": {"Si1–H2": 1.5, "Si1–H3": 1.5, "Si1–H4": 1.5, "Si1–Si5": 2.35, "Si5–H6": 1.5, "Si5–H7": 1.5, "Si5–Si8": 2.35, "Si8–H9": 1.5, "Si8–H10": 1.5, "Si8–H11": 1.5}, "bader_charge_e": -0.06, "bader_charges_e": {"Si1": 1.93, "Si5": 1.27, "Si8": 1.93}, "work_function_eV": {"clean": 5.15, "with_it": 5.11}, "largest_move_of_a_slab_atom_Å": 0.01, "wavenumbers_cm-1": "34 37 41 55 67 96 102 160 163 331 374 407 422 447 541 555 661 673 830 845 891 896 905 912 916 2109 2119 2126 2130 2136 2138 2142 2147", "poses_and_their_eV_above_it_on_the_structures_mesh": [["no bond to the slab", 0.0], ["no bond to the slab", 0.02]], "structure_Å": "Si1 0.00 0.00 3.49; H2 1.02 0.46 2.50; H3 0.44 0.44 4.85; H4 -1.30 0.66 3.16; Si5 -0.20 -2.34 3.48; H6 -1.01 -2.81 2.31; H7 -0.92 -2.76 4.72; Si8 1.93 -3.34 3.49; H9 2.53 -3.19 4.85; H10 2.84 -2.69 2.50; H11 1.85 -4.80 3.16"}, "run_times": ["a search for a fragment's poses with the learned potential PET-MAD (119 atoms): 894 s on 16 vCPUs (AMD EPYC).", "relaxations with a learned potential, and not DFT (119 atoms): 23 s on one shared H100.", "rev-vdW-DF2 relaxation of a slab, 7 runs (108 to 119 atoms): 32 to 427 s each on 16 vCPUs (AMD EPYC, Intel Xeon).", "rev-vdW-DF2 single point on a slab, with a search for lower electronic states, 3 runs (108 to 119 atoms): 27 to 611 s each on 16 vCPUs (AMD EPYC).", "r²SCAN+rVV10 single point on a slab, with a search for lower electronic states, 2 runs (108 to 119 atoms): 159 to 322 s each on 16 vCPUs (AMD EPYC).", "optB88-vdW single point on a slab, with a search for lower electronic states, 2 runs (108 to 119 atoms): 43 to 89 s each on 16 vCPUs (AMD EPYC).", "RPBE single point on a slab, with a search for lower electronic states, 2 runs (108 to 119 atoms): 38 to 67 s each on 16 vCPUs (AMD EPYC).", "rev-vdW-DF2 force constants of an adsorbate by finite differences in the DFT code, 2 runs (119 atoms): 668 to 837 s each on 16 vCPUs (AMD EPYC)."]}